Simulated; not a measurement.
{"material": "amorphous In₂O₃", "defect": "Zr in place of In", "method": "These results are calculated by density functional theory, in the hybrid HSE06 unless a key names another functional. The film is modelled by 6 periodic cells, with no surface, which were chosen from 8 for a low energy and a wide gap. First the learned potential PET-MAD-S 1.6 quenched them from the melt at about 60 K/ps, with springs to keep hot anions from pairing. r²SCAN then aged each by keeping whichever of over 100 local disturbances lowered it, and r²SCAN+rVV10 relaxed it to zero stress. Plain r²SCAN then relaxed its atoms once more. Each site is a random In atom of a cell. The film only relaxes about the defect, and isn't melted or annealed with it, so an impurity that was there during growth may be bonded otherwise. Our plane-wave PAW DFT code relaxed each charge at fixed volume and spin, first in r²SCAN (500 eV) from distorted starts and from the neighbouring charges' structures, and then in HSE06 (450 eV) from the best of those, at the k-point (¼, ¼, ¼), with Γ too for the band edges. Spin–orbit coupling and zero-point motion are left out. Charged cells have Kumagai and Oba's correction, and vertical levels that of Gake et al., both in our own code, with the film's dielectric constants from perturbation theory in r²SCAN, at Γ in one to three of its cells.", "known_error": "In our tests, mostly on vacancies, H and main-group guests in oxides and nitrides, a site's thermodynamic level in HSE06 moved by 0.05 eV in VASP at the same structures (root mean square), by 0.2 in a cell four times as large, and by 0.2 with 60% more starts, which moved a mean of six sites by 0.1. Most hardly moved, and a few by 1 eV or more. Those starts moved HSE06's vertical levels by 0.4 eV, and formation energies in both HSE06 and r²SCAN by 0.2, apart from two sites in Si₃N₄. Where we compared them, HSE06's gaps of such cells lay from about 1.5 eV under measured ones (SiO₂ and AlN) to about 1 over (Nb₂O₅), so whether a level near an edge is in a real film's gap isn't settled.", "check_against_measurements": "In HSE06, eleven vertical levels in amorphous oxides were 0.9 eV from measured absorption, photoemission and detrapping energies (root mean square), which misses our bar of 0.6, though an absorption also has the attraction that these leave out. The error in a change was 1.2 eV, against 2.1 for predicting none. HSE06's thermodynamic levels in two silicate glasses failed against redox potentials in melts: under 80% of pairs were in order, and changes were worse than predicting none. A melt compensates each charge and these cells don't, and the errors follow the defect's charge, by about 1 eV for each unit.", "definitions": "A level is the Fermi level at which two relaxed charges are equal in energy, whatever barrier lies between them. A vertical level keeps the atoms of its first charge, and has no attraction between electron and hole. Each method's edges are its own highest filled and lowest empty levels of the same cell with nothing added. They can be tail states, and they and the film's own traps can lie on the miscoordinated atoms that a fast quench leaves. U is the level at which a charge gains an electron less that at which it loses one. It is given only at sites where every carrier is on or beside the defect, and the spin on the Zr changes in both steps with no bond between anions made or broken, so its mean needn't be the difference of the mean levels. A carrier counts as spread if under about half of it lies in a sphere of 15 atoms' volume. So small a cell can't hold a shallow, hydrogen-like state. A state with no unpaired electron is spin-restricted. Each method has its own state of each charge, which is the lowest that it found, except that one with a spread carrier has to be 0.7 eV lower to count, and one with a carrier trapped elsewhere 0.5 eV. Charges that weren't tried can be lower, as the film itself can trap further carriers. A bond is any contact within 0.45 Å of the covalent radii's sum that no third atom bridges at over 80°. Formation energies have the Fermi level at the method's own valence edge, and exchange atoms with ω-Zr and tetragonal In. They leave out what the glass itself gained, where undoing the defect shows a gain. If the Zr held all the change, its formal valence would be the charge plus 3. An atom's spin or share is that in its Voronoi cell.", "charges_tried": ["+1", "0", "−1"], "site": "3 of 6", "place_angstrom": [7.37, 3.56, 4.64], "bonds_of_the_In_that_was_there_in_r2scan": "O at 2.06, O at 2.09, O at 2.15, O at 2.16, O at 2.21 Å", "the_host_cells_atoms_by_number_of_bonds_in_r2scan": {"In": {"5": 12, "6": 27, "7": 3}, "O": {"3": 9, "4": 54}}, "structure_before_relaxing_made_from_the_r2scan_host": {"lattice_angstrom": [[11.157, -0.24, 0.018], [-0.244, 11.034, -0.193], [0.017, -0.194, 11.084]], "positions_angstrom": {"In1": [0.47, 8.95, 3.51], "In2": [3.55, 8.64, 10.26], "In3": [1.09, 5.48, 7.4], "In4": [9.21, 4.5, 9.95], "In5": [7.95, 6.46, 6.85], "In6": [1.01, 10.67, 9.83], "In7": [0.74, 6.39, 1.38], "In8": [0.86, 4.03, 4.41], "In9": [8.56, 1.21, 9.35], "In10": [11.67, 1.39, 7.48], "In11": [6.11, 6.5, 10.21], "In12": [6.25, 3.25, 8.93], "In13": [3.61, 3.58, 2.26], "In14": [5.99, 6.28, 3.59], "In15": [4.14, 3.35, 5.49], "In16": [9.55, 10.64, 0.84], "In17": [5.46, 0.88, 3.47], "In18": [9.49, 3.65, 6.98], "In19": [9.84, 6.18, 4.03], "In20": [6.58, 3.97, 1.04], "In21": [2.51, 0.36, 5.22], "In22": [7.52, 0.49, 6.23], "In23": [6.46, 9.7, 0.56], "In24": [8.75, 7.3, 1.02], "In25": [5.17, 8.95, 5.55], "In26": [7.95, 8.87, 3.91], "In27": [1.12, 2.9, 10.88], "In28": [4.37, 0.89, 0.36], "In29": [7.74, 9.24, 8.67], "In30": [1.61, 0.7, 2.09], "In31": [5.0, 0.0, 8.32], "In32": [10.63, 7.41, 9.22], "In33": [3.22, 5.49, 10.63], "In34": [4.6, 6.03, 7.37], "In35": [2.7, 6.57, 4.72], "In36": [2.17, 9.01, 7.15], "In37": [3.51, 8.71, 2.14], "In38": [9.76, 3.06, 2.04], "In39": [10.11, 0.87, 4.12], "In40": [3.2, 2.87, 8.47], "In41": [10.21, 9.56, 6.38], "O42": [4.48, 7.74, 3.77], "O43": [10.48, 7.41, 2.28], "O44": [2.34, 7.29, 11.41], "O45": [11.59, 2.15, 3.17], "O46": [0.45, 10.48, 7.79], "O47": [2.77, 2.06, 6.6], "O48": [2.87, 4.49, 3.97], "O49": [7.67, 5.64, 0.16], "O50": [9.03, -0.25, 7.83], "O51": [0.63, 6.06, 5.23], "O52": [3.76, 10.48, 6.22], "O53": [8.0, 10.67, 10.46], "O54": [8.98, 1.17, 2.35], "O55": [1.64, 1.67, 9.26], "O56": [5.71, 4.85, 5.12], "O57": [0.26, 1.12, 0.41], "O58": [8.79, 10.46, 4.99], "O59": [6.82, 1.4, 8.03], "O60": [1.27, 7.44, 8.21], "O61": [9.19, 7.98, 7.71], "O62": [7.86, 4.43, 8.14], "O63": [9.8, 8.12, 4.79], "O64": [3.57, 1.82, 3.9], "O65": [5.04, 8.04, 0.63], "O66": [2.92, 9.96, 8.8], "O67": [5.2, 10.19, 10.09], "O68": [8.83, 2.22, 5.49], "O69": [5.4, 2.26, 1.7], "O70": [1.91, 7.46, 2.98], "O71": [3.68, 7.68, 6.34], "O72": [5.12, 5.07, 2.12], "O73": [2.73, 2.16, 1.0], "O74": [2.94, 5.16, 6.44], "O75": [2.05, 4.72, 1.01], "O76": [7.92, 3.87, 2.69], "O77": [4.59, 1.72, 9.54], "O78": [6.85, 7.59, 5.31], "O79": [4.83, 3.87, 7.57], "O80": [2.47, 10.46, 0.33], "O81": [7.9, 6.83, 2.96], "O82": [4.1, 6.83, 9.28], "O83": [-0.35, 10.62, 2.59], "O84": [10.3, 5.34, 8.24], "O85": [6.23, 9.78, 7.26], "O86": [6.24, 10.34, 4.36], "O87": [10.07, 2.36, 8.57], "O88": [10.81, 4.73, 2.88], "O89": [7.68, 2.82, 10.48], "O90": [2.0, 4.4, 9.26], "O91": [10.4, 3.61, 0.18], "O92": [8.73, 5.08, 5.48], "O93": [10.6, 9.11, 10.46], "O94": [0.36, 3.59, 6.43], "O95": [6.38, 6.82, 8.09], "O96": [7.57, 8.02, 10.38], "O97": [6.04, 2.02, 5.14], "O98": [8.12, 9.28, 1.8], "O99": [5.14, -0.52, 1.96], "O100": [1.11, 9.32, 5.44], "O101": [5.18, 4.52, 10.42], "O102": [0.42, 0.77, 5.58], "O103": [10.32, 6.18, 10.9], "O104": [2.32, 10.29, 3.16], "Zr105": [7.37, 3.56, 4.64]}}, "gap_in_hse06_ev": 2.2, "gap_in_r2scan_ev": 1.2, "levels": [{"charges": "+1/0", "above_valence_edge_in_hse06_ev": null, "below_conduction_edge_in_hse06_ev": null, "notes_on_hse06": ["Here there is no value, as a carrier is spread over the cell at charge 0."]}, {"charges": "0/−1", "above_valence_edge_in_hse06_ev": null, "below_conduction_edge_in_hse06_ev": null, "notes_on_hse06": ["Here there is no value, as a carrier is spread over the cell at charge 0 and −1."]}], "gained_by_the_glass_itself_in_hse06_ev": 0.35, "gained_by_the_glass_itself_in_r2scan_ev": 0.19, "states_in_hse06": [{"charge": "+1", "unpaired_electrons": 0, "lowest_of_the_charges_tried_at_fermi_levels": "throughout the gap", "formation_energy_in_r2scan_ev": -7.08, "correction_included_in_hse06_ev": 0.14, "bonds_of_the_added_Zr": "O at 1.94, O at 2.00, O at 2.03, O at 2.10, O at 2.12 Å", "unpaired_electrons_tried_in_either_method": [0], "starts": {"HSE06": 1, "r²SCAN": 7}, "largest_force_ev_per_angstrom": 0.044, "relaxed_positions_of_atoms_that_moved_over_0.15_angstrom": {"In1": [0.58, 9.12, 3.5], "In3": [1.21, 5.52, 7.6], "In7": [0.67, 6.4, 1.55], "In8": [0.7, 3.91, 4.53], "In9": [8.43, 1.09, 9.25], "In14": [5.78, 6.13, 3.64], "In15": [4.11, 3.6, 5.54], "In17": [5.74, 0.9, 3.34], "In18": [9.66, 3.75, 7.05], "In19": [9.96, 6.28, 4.36], "In21": [2.79, 0.65, 5.08], "In22": [7.46, 0.13, 6.25], "In24": [8.66, 7.28, 1.22], "In25": [4.96, 8.82, 5.51], "In29": [7.48, 9.0, 8.74], "In32": [10.64, 7.4, 9.43], "In33": [3.27, 5.53, 10.79], "In34": [4.63, 6.29, 7.39], "In35": [2.53, 6.56, 4.78], "In36": [1.91, 9.11, 7.06], "In38": [9.95, 3.06, 2.0], "In39": [10.29, 0.83, 4.08], "In41": [9.93, 9.27, 6.57], "O42": [4.32, 7.65, 3.75], "O43": [10.28, 7.51, 2.7], "O45": [11.77, 2.17, 3.06], "O46": [0.3, 10.5, 7.72], "O47": [3.08, 2.14, 6.6], "O50": [8.77, -0.54, 7.83], "O51": [0.54, 5.95, 5.4], "O52": [3.61, 10.45, 6.14], "O56": [5.89, 4.25, 4.66], "O58": [8.95, 10.44, 4.95], "O59": [6.77, 1.37, 7.86], "O61": [9.14, 7.82, 8.02], "O63": [8.84, 7.76, 5.4], "O64": [3.99, 1.96, 3.94], "O68": [9.6, 2.67, 5.03], "O69": [5.54, 2.18, 1.59], "O71": [3.35, 7.78, 6.34], "O72": [5.0, 5.03, 2.02], "O76": [7.98, 3.81, 2.55], "O78": [5.98, 6.84, 5.74], "O79": [4.93, 4.07, 7.55], "O81": [7.55, 6.97, 3.01], "O84": [10.44, 5.21, 8.5], "O85": [6.02, 9.66, 7.21], "O86": [6.24, 10.04, 4.39], "O87": [9.92, 2.07, 8.24], "O90": [2.12, 4.43, 9.36], "O94": [0.58, 3.61, 6.65], "O95": [6.45, 7.02, 8.34], "O96": [7.56, 7.99, 10.6], "O97": [6.95, 1.65, 4.83], "O100": [0.5, 8.86, 5.51], "O102": [0.76, 0.87, 5.42], "O103": [10.3, 6.27, 11.17], "Zr105": [7.74, 3.45, 4.44]}}, {"charge": "0", "unpaired_electrons": 1, "carriers": "some spread over the cell", "bonds_of_the_added_Zr": "O at 1.94, O at 2.00, O at 2.03, O at 2.10, O at 2.12 Å", "atoms_with_most_spin": [{"atom": "In37", "spin": 0.02, "from_the_added_atom_angstrom": 7.1, "bonds": "O at 2.10, O at 2.19, O at 2.27, O at 2.28, O at 2.33, O at 2.36 Å"}], "unpaired_electrons_tried_in_either_method": [1], "starts": {"HSE06": 2, "r²SCAN": 10}, "largest_force_ev_per_angstrom": 0.037, "relaxed_positions_of_atoms_that_moved_over_0.15_angstrom": {"In1": [0.58, 9.12, 3.5], "In3": [1.21, 5.52, 7.6], "In7": [0.67, 6.4, 1.55], "In8": [0.7, 3.91, 4.53], "In9": [8.44, 1.09, 9.25], "In14": [5.79, 6.13, 3.64], "In15": [4.11, 3.6, 5.54], "In17": [5.75, 0.89, 3.33], "In18": [9.66, 3.75, 7.05], "In19": [9.96, 6.28, 4.36], "In21": [2.79, 0.65, 5.08], "In22": [7.46, 0.13, 6.25], "In24": [8.66, 7.28, 1.21], "In25": [4.96, 8.82, 5.5], "In29": [7.47, 9.0, 8.74], "In32": [10.64, 7.4, 9.43], "In33": [3.27, 5.52, 10.79], "In34": [4.63, 6.29, 7.39], "In35": [2.53, 6.56, 4.77], "In36": [1.91, 9.12, 7.05], "In38": [9.95, 3.06, 2.0], "In39": [10.29, 0.84, 4.08], "In41": [9.93, 9.28, 6.57], "O42": [4.33, 7.65, 3.75], "O43": [10.29, 7.51, 2.69], "O45": [11.77, 2.17, 3.05], "O46": [0.3, 10.5, 7.72], "O47": [3.08, 2.14, 6.6], "O50": [8.77, -0.54, 7.84], "O51": [0.54, 5.96, 5.4], "O52": [3.61, 10.45, 6.14], "O56": [5.9, 4.26, 4.66], "O58": [8.95, 10.44, 4.95], "O59": [6.77, 1.37, 7.86], "O61": [9.14, 7.82, 8.02], "O63": [8.84, 7.77, 5.39], "O64": [4.0, 1.97, 3.94], "O68": [9.6, 2.67, 5.02], "O69": [5.55, 2.17, 1.59], "O71": [3.35, 7.78, 6.34], "O72": [5.01, 5.03, 2.02], "O76": [7.98, 3.81, 2.55], "O78": [5.98, 6.85, 5.73], "O79": [4.93, 4.07, 7.54], "O81": [7.56, 6.96, 3.02], "O84": [10.44, 5.21, 8.49], "O85": [6.03, 9.66, 7.2], "O86": [6.23, 10.05, 4.38], "O87": [9.92, 2.07, 8.24], "O90": [2.12, 4.43, 9.35], "O94": [0.59, 3.61, 6.64], "O95": [6.45, 7.03, 8.34], "O96": [7.57, 7.99, 10.6], "O97": [6.95, 1.65, 4.83], "O100": [0.49, 8.86, 5.51], "O102": [0.76, 0.87, 5.41], "O103": [10.3, 6.27, 11.17], "Zr105": [7.74, 3.45, 4.44]}}, {"charge": "−1", "unpaired_electrons": 0, "carriers": "some spread over the cell", "bonds_of_the_added_Zr": "O at 1.94, O at 2.00, O at 2.02, O at 2.10, O at 2.12 Å", "unpaired_electrons_tried_in_either_method": [0, 2], "starts": {"HSE06": 2, "r²SCAN": 15}, "largest_force_ev_per_angstrom": 0.037, "relaxed_positions_of_atoms_that_moved_over_0.15_angstrom": {"In1": [0.58, 9.12, 3.5], "In3": [1.21, 5.52, 7.6], "In7": [0.67, 6.4, 1.55], "In8": [0.69, 3.91, 4.53], "In9": [8.44, 1.09, 9.26], "In14": [5.78, 6.13, 3.63], "In15": [4.11, 3.6, 5.53], "In17": [5.74, 0.89, 3.33], "In18": [9.65, 3.75, 7.05], "In19": [9.95, 6.28, 4.35], "In21": [2.79, 0.65, 5.07], "In22": [7.46, 0.14, 6.25], "In24": [8.66, 7.28, 1.21], "In25": [4.95, 8.82, 5.49], "In29": [7.46, 9.01, 8.74], "In32": [10.64, 7.4, 9.43], "In33": [3.27, 5.52, 10.8], "In34": [4.63, 6.29, 7.39], "In35": [2.53, 6.55, 4.77], "In36": [1.9, 9.12, 7.05], "In38": [9.94, 3.06, 1.99], "In39": [10.28, 0.83, 4.08], "In41": [9.92, 9.28, 6.57], "O42": [4.33, 7.65, 3.75], "O43": [10.29, 7.51, 2.68], "O45": [11.76, 2.17, 3.05], "O46": [0.3, 10.5, 7.73], "O47": [3.07, 2.13, 6.6], "O50": [8.77, -0.54, 7.84], "O51": [0.53, 5.96, 5.4], "O52": [3.61, 10.45, 6.13], "O56": [5.89, 4.26, 4.65], "O58": [8.94, 10.44, 4.96], "O59": [6.78, 1.38, 7.86], "O61": [9.13, 7.83, 8.02], "O63": [8.84, 7.77, 5.4], "O64": [4.0, 1.97, 3.94], "O68": [9.6, 2.67, 5.02], "O69": [5.55, 2.17, 1.59], "O71": [3.35, 7.78, 6.34], "O72": [5.0, 5.03, 2.01], "O76": [7.98, 3.81, 2.55], "O78": [5.98, 6.85, 5.73], "O79": [4.93, 4.07, 7.53], "O81": [7.56, 6.95, 3.02], "O84": [10.44, 5.21, 8.49], "O85": [6.03, 9.66, 7.19], "O86": [6.23, 10.05, 4.37], "O87": [9.92, 2.07, 8.25], "O90": [2.11, 4.43, 9.35], "O94": [0.58, 3.61, 6.64], "O95": [6.45, 7.03, 8.34], "O96": [7.57, 7.98, 10.6], "O97": [6.95, 1.66, 4.84], "O100": [0.49, 8.86, 5.51], "O102": [0.76, 0.87, 5.41], "O103": [10.3, 6.26, 11.16], "Zr105": [7.74, 3.45, 4.44]}}]}